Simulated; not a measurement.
{"formula": "Cu3MnSe4", "space_group": "I-42m", "property": "lattice thermal conductivity", "of": {"temperature_K": 300}, "method": {"name": "the phonons' Boltzmann equation with three-phonon, four-phonon and isotope scattering but none by electrons or spins, and wave-like tunnelling between branches, on forces from r²SCAN", "program": "The DFT code, phono3py 4.13 and FourPhonon 1.3, with our own scripts for the force constants", "known_error": "In our test on six metals, against the lattice's part in published calculations that have the electrons' scattering, three came within 15% and three were about 2 to 4 times too high, and four carbides and nitrides that we checked for their high values were 4 to 9 times too high."}, "notes": ["The crystal is taken as perfectly ordered, and any mixing of its elements on one kind of site, as in a solid solution, would usually lower the conductivity, and greatly if their masses differ widely.", "The conductivity is a mean over directions, for the perfect lattice as it is at 0 K, whether or not that survives to this temperature.", "The force constants were fitted to the forces in 140 randomly displaced supercells, without the long-range forces of Born charges, which need a gap.", "The forces are those of the ferrimagnetic state that was calculated, at 0 K. Heat that the spins carry is left out, and so is their scattering of phonons. That scattering would lower the lattice's part, above all where the spins are disordered.", "In r²SCAN the crystal has no gap, or one of under 0.1 eV. Heat that electrons carry, which is most of a good metal's, is left out, and so is their scattering of phonons. In our test, InAs, InSb and black phosphorus, whose calculated gaps are under 0.1 eV, came within 13% of their measured conductivities. Cu, TiC and θ-TaN came within 15% of the lattice's part in published calculations that have that scattering, but W was 4 times as high. Al was about 2 to 3.5 times as high as published even without it. TiN, HfN, TaC and NbC, which were checked for their high values, were 4 to 9 times as high as published lattice parts.", "The strongest bonds set the cubic forces' share, which says little of a loosely held atom.", "The carriers' medians are weighted by the heat that each mode carries, and that of the free path needn't be the product of the other two. These medians follow whichever modes still carry the heat, so more scattering can raise them.", "Branches are counted from the lowest at each wavevector.", "The phonons' mesh has 1,210 wavevectors, and a listed mode's share of the heat is that of all its equivalent wavevectors together. The modes nearest Γ also stand for the longer waves that the mesh misses, so their shares, and those of the lowest frequencies, depend on the mesh. The four-phonon rates are sampled at random, so the lifetime and share of a mode that is scattered mostly that way can be far off.", "Tunnelling between branches is in the conductivity, and is left out of the shares of the heat and of the medians.", "An element's sites are numbered in the order in which the structure lists them.", "The heat capacity and the diffusivity too are the vibrations' alone.", "The supercells' electrons are smeared by 0.2 eV, which weakens any anomaly that comes from the Fermi surface.", "Wavevectors q are in the reciprocal axes of the conventional cell.", "The remaining notes are on the crystal's structure and ground state.", "Without a U, r²SCAN can turn an insulating sulfide or selenide with moments into a metal, as r²SCAN did GaV₄S₈ in our tests, though most such metals had no gap in HSE06 either.", "r²SCAN can give a metal moments that are too large, or that the real one lacks, and can choose the wrong order."], "caution": "Some of these results are doubtful; see the notes after them.", "structure": {"cell": {"a": 5.515, "c": 11.069}, "sites": [["Cu", "2a", 0, 0, 0], ["Cu", "4d", 0, 0.5, 0.25], ["Mn", "2b", 0, 0, 0.5], ["Se", "8i", 0.2533, 0.2533, 0.3732]], "relaxed_in": "r²SCAN", "starting_structure": "a calculated one from the Open Quantum Materials Database"}, "values": {"conductivity_W_per_m_K": 3.9, "conductivity_by_axis_W_per_m_K": {"a": 3.9, "b": 3.9, "c": 4.0}, "isotopically_pure_conductivity_W_per_m_K": 4.0, "conductivity_in_100_nm_grains_W_per_m_K": 2.3, "frequency_below_which_heat_is_carried_in_100_nm_grains_cm-1": {"50%": 39, "90%": 92}, "percent_of_heat_by_the_lowest_three_branches_in_100_nm_grains": 73, "lattice_thermal_diffusivity_mm2_per_s": 2.1, "isochoric_heat_capacity_MJ_per_m3_K": 1.88, "heat_carriers": {"median_free_path_nm": 59, "median_speed_km_per_s": 1.7, "median_lifetime_ps": 31, "percent_of_heat_capacity_that_carries_half_the_heat": 0.82}, "frequency_below_which_heat_is_carried_cm-1": {"50%": 32, "90%": 76}, "percent_of_heat_by_frequency_cm-1": {"0 to 10": 4, "10 to 20": 10, "20 to 30": 26, "30 to 40": 29, "40 to 50": 11, "50 to 60": 6, "60 to 70": 3, "70 to 80": 3, "80 to 90": 2, "90 to 100": 2, "over 100": 5}, "percent_of_heat_by_branch": {"1": 25, "2": 25, "3": 34, "4": 1, "5": 1, "6": 1, "7 to 24": 13}, "modes_that_carry_the_most_heat": [{"branch": 3, "at": "q = (1/11, 0, 0)", "equivalent_wavevectors": 4, "frequency_cm-1": 20, "speed_km_per_s": 3.6, "lifetime_ps": 150, "percent_of_heat": 7.4}, {"branch": 3, "at": "q = (1/11, 0, 1/5)", "equivalent_wavevectors": 8, "frequency_cm-1": 32, "speed_km_per_s": 3.8, "lifetime_ps": 66, "percent_of_heat": 6.7}, {"branch": 3, "at": "q = (0, 0, 1/5)", "equivalent_wavevectors": 2, "frequency_cm-1": 22, "speed_km_per_s": 3.7, "lifetime_ps": 140, "percent_of_heat": 4.2}, {"branch": 3, "at": "q = (1/11, 1/11, 0)", "equivalent_wavevectors": 4, "frequency_cm-1": 30, "speed_km_per_s": 3.8, "lifetime_ps": 74, "percent_of_heat": 3.6}, {"branch": 3, "at": "q = (1/11, 1/11, 1/5)", "equivalent_wavevectors": 8, "frequency_cm-1": 39, "speed_km_per_s": 3.8, "lifetime_ps": 37, "percent_of_heat": 3.2}, {"branch": 1, "at": "q = (1/11, 0, 0)", "equivalent_wavevectors": 4, "frequency_cm-1": 9, "speed_km_per_s": 1.8, "lifetime_ps": 160, "percent_of_heat": 1.8}, {"branch": 2, "at": "q = (1/11, 0, 0)", "equivalent_wavevectors": 4, "frequency_cm-1": 10, "speed_km_per_s": 1.8, "lifetime_ps": 150, "percent_of_heat": 1.8}, {"branch": 2, "at": "q = (1/11, 0, 1/5)", "equivalent_wavevectors": 8, "frequency_cm-1": 14, "speed_km_per_s": 1.7, "lifetime_ps": 79, "percent_of_heat": 1.6}], "heat_capacity_weighted_anharmonic_linewidth_percent_of_frequency": 3.1, "that_linewidth_without_four_phonon_scattering_percent": 1.9, "cubic_forces_at_classical_thermal_displacements_percent_of_harmonic": 30, "four_phonon_percent_of_heat_carrying_phonons_scattering": 27, "tunnelling_percent_of_conductivity": 3}, "ground_state": {"method": "r²SCAN", "program": "dft", "energy_above_hull_meV_per_atom": 42, "magnetic_order": "ferrimagnetic"}, "notes_on_the_results": {"notes": ["Its phonons live so long that scattering by electrons, which is left out, may well dominate. So the conductivity may be several times too high, and fall too fast with temperature.", "The conductivity would be 39% higher without four-phonon scattering, and 1% higher in the relaxation-time approximation.", "Our own correction for the longest sound waves, which phono3py's mesh samples poorly, gives 13% of the conductivity.", "The grains' walls are taken to scatter every phonon. The conductivity in grains includes 0.13 W/(m K) of tunnelling, which was calculated again with the walls' scattering added to the modes' widths.", "Tunnelling isn't calculated again for the mean values without four-phonon scattering and with one isotope of each element, but is held at 0.13 W/(m K).", "By the fitted force constants, the lowest optical mode at Γ is 63 cm⁻¹, moving the atoms mostly perpendicular to c, with 47% of its kinetic energy on Se, 37% on Cu (29% on Cu2) and 16% on Mn; and the lowest mode of the waves that double the cell, at q = (1/2, 0, 1/2), is 40 cm⁻¹, with 52% of its kinetic energy on Se and 46% on Cu (26% on Cu2 and 20% on Cu1). Under 40 cm⁻¹ the fit can be off by tens of cm⁻¹, and can hide a weak instability. A mode can be low because its atoms are heavy, so these shares needn't show which atom is held most loosely.", "A separate calculation of its harmonic spectrum, by frozen waves, found no imaginary mode at its own wavevectors.", "The remaining notes are on the crystal's structure and ground state.", "Another structure of this formula, one built by analogy with a form of Cu₃VSe₄, in space group P-43m, lies 10 meV per atom below the crystal."]}, "run_times": {"this_property": ["Drawing of randomly displaced supercells: 2 s on 4 vCPUs (AMD EPYC).", "r²SCAN single point, 144 runs (spin-polarised): from 46 s (24 atoms, 32 k-points) to 4.3 min (40 atoms, 60 k-points) on 16 vCPUs (Intel Xeon), summing to 4.2 h.", "phono3py and FourPhonon, phonon Boltzmann transport with three-phonon scattering and randomly sampled four-phonon processes, after a fit of force constants to given forces (8 atoms, 1,210 three-phonon q-points): 3.4 min on 16 vCPUs (AMD EPYC).", "Together these used 68 vCPU-hours."]}}